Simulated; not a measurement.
{"material": "amorphous SiO₂/largely crystalline HfO₂ with an oxide layer of 75% Ga and 25% Nd", "family": "dipole layers between amorphous silica and largely crystalline hafnia", "design": {"dopant": "Ga", "codopant": "Nd", "share": 25}, "added_cations_1e14_per_cm2": {"Ga": 5.44, "Nd": 1.81}, "method": "Learned potentials made this structure. NEP89 quenched the two films, and PET-MAD relaxed them, and then, with every mass set to 25 u, melted the middle of the stack at 5000 K, held it at 3200 K for 4.5 ps, cooled it to 1400 K in 9 ps and then to 100 K, and relaxed it. r²SCAN in our DFT code at 500 eV (PAW, Γ point, dipole correction) then relaxed it for up to 12 steps, towards 0.12 eV/Å. Atoms tagged 0 stayed where the potentials put them, and those tagged 2 moved as one body. The undoped stacks' and crystalline oxides' values were calculated beforehand in our DFT code, with the same PAW files. A threshold shift is the vacuum step of a blank, which is the same stack with a layer of HfO₂, less this stack's. The learned potential is poor for open 4f shells, so it melted La in place of Nd, and only the DFT relaxation tells the two apart. There Nd is trivalent, with its 4f electrons held in the core, so their levels are left out of the gap.", "check_against_measurements": "This method missed its check: for six elements, differences between mean shifts were 0.32 V off, where 0.25 was allowed and predicting no change gives 0.44. That supports a large change's direction, and not its size. The other quantities are unchecked. No measured shift was compared for Ga. No measured shift was compared for Nd.", "limits": "There is no silicon channel, gate metal or fixed charge, and the layer was put at the interface by hand. The potentials have no explicit long-range electrostatics. PET-MAD's energies favour large dipoles more than r²SCAN's do, so it probably exaggerates differences between layers. The slab's free faces can set its gap. The melt's height is fixed by an assumed volume for each oxide, which the added thickness mostly repeats.", "note": "This is one small glass. Its step scatters from glass to glass by 0.6 to 1.2 V, depending on the layer, so only the mean of many is a prediction. A state's shares are as our DFT code divides it among the atoms, and another division would give other shares.", "caution": "Some of these results are doubtful; see the notes after them.", "zero_of_the_shifts": "The blank only adds HfO₂ to HfO₂, which should shift nothing, yet its vacuum step lies 0.26 ± 0.05 V from that of the stack with no layer, for an unknown cause. So the zero of these shifts is unsure by about that much, and those from the blank were mostly more negative than the measured ones. This layer's mean shift is negative from the blank and positive from the stack with no layer, so the calculation doesn't show which way it moves a threshold.", "threshold_shift_of_all_cells_V": {"mean": -0.177, "standard_error": 0.075, "cells": 128, "mean_from_the_stack_with_no_layer": 0.088}, "r2SCAN": {"vacuum_step_hafnia_less_silica_eV": -1.415, "slab_gap_eV": 4.156, "highest_filled_state_shares": {"O": 0.95, "Si": 0.0, "Hf": 0.04, "Ga": 0.01, "Nd": 0.0}, "lowest_empty_state_shares": {"O": 0.52, "Si": 0.01, "Hf": 0.29, "Ga": 0.16, "Nd": 0.02}, "threshold_shift_V": -0.97, "largest_force_left_eV_per_angstrom": 0.055, "dopants": {"Ga": {"effective_coordination_number": 3.96, "oxygen_bond_angstrom": 1.855, "share_of_its_oxygens_on_Si": 0.24, "share_of_its_oxygens_on_Hf": 0.67}, "Nd": {"effective_coordination_number": 5.84, "oxygen_bond_angstrom": 2.434, "share_of_its_oxygens_on_Si": 0.64, "share_of_its_oxygens_on_Hf": 0.55}}, "Si_O_Si_bridges": 43, "oxygens_on_one_Si": 10, "O_O_bonds": 0}, "structure_from_the_learned_potentials": {"cell_angstrom": [10.5, 10.5, 29.0], "elements": "O Si Si Si O O O Si O O O Si Si O Si O Si Si Si O Si O O Si O O O Si Si O O O O O Si O O Si O O Si O O O O Si O O Si O O O O Si O Si O O O Si Si O O Si O O O O O O O O Hf O O Hf O O O O Hf O O Hf Hf O Hf O O O Hf O Hf O O O O O Hf O Hf O O O Hf O O Hf O O Hf Hf O O Hf O O O O Hf Hf O O O O Hf O Hf O O Hf O O O Hf O O O Hf O Hf O O Hf O O O O O Ga O Ga Nd Ga O Ga Ga O O Nd O O Ga O", "tags": "11100011111001000110111001011001110001011000001100101011000001110010000121212211121221122211111221212111221211112122221122111122221211222222112111111111111111111111", "positions_angstrom": [[4.082, 6.186, 11.72], [3.655, 4.626, 11.418], [6.686, 7.031, 9.255], [1.159, 3.825, 6.09], [6.919, 7.622, 6.106], [6.469, 1.469, 6.327], [10.152, 3.718, 9.767], [9.525, 2.531, 10.672], [9.878, 9.818, 12.547], [7.746, 10.136, 11.165], [3.968, 9.072, 11.174], [8.874, 3.632, 6.415], [10.361, 4.846, 8.591], [5.513, 1.072, 12.727], [3.841, 4.795, 5.894], [1.033, 4.197, 7.677], [7.846, 0.888, 7.004], [7.26, 0.729, 10.1], [4.191, 10.368, 10.203], [4.77, 3.497, 5.495], [8.446, 6.09, 11.399], [10.036, 1.082, 10.178], [1.171, 7.891, 12.616], [8.081, 8.376, 6.989], [1.217, 0.791, 8.327], [7.508, 5.313, 12.486], [1.856, 8.238, 7.507], [2.603, 0.742, 14.489], [0.538, 10.465, 9.563], [8.982, 2.022, 6.709], [10.392, 9.069, 8.959], [2.152, 4.312, 11.81], [5.885, 7.611, 10.522], [8.449, 7.673, 11.754], [2.26, 1.358, 7.224], [3.602, 4.779, 7.493], [3.718, 9.927, 8.717], [8.439, 9.182, 12.273], [2.317, 4.683, 5.301], [7.847, 2.213, 10.67], [4.177, 1.896, 12.27], [7.567, 8.204, 8.549], [1.594, 2.268, 6.075], [10.159, 4.002, 5.464], [4.715, 6.122, 5.572], [6.066, 3.047, 6.378], [4.667, 3.477, 12.148], [5.681, 0.482, 9.991], [0.318, 7.854, 7.983], [0.245, 6.421, 8.757], [1.375, 9.95, 10.868], [8.157, 9.908, 6.448], [1.666, 10.308, 13.577], [4.162, 3.597, 8.435], [9.801, 2.965, 12.222], [4.741, 7.708, 11.664], [7.372, 3.883, 5.854], [3.384, 2.216, 8.036], [7.768, 0.681, 8.59], [3.17, 9.232, 7.341], [5.41, 7.195, 6.582], [3.989, 4.198, 9.893], [7.731, 5.951, 9.903], [0.952, 9.461, 12.393], [5.585, 6.609, 8.097], [2.811, 0.039, 6.448], [3.523, 1.176, 10.96], [9.612, 7.793, 6.862], [8.996, 4.578, 7.738], [4.389, 8.449, 6.65], [5.712, 3.369, 7.95], [5.247, 8.091, 13.156], [4.204, 0.031, 23.27], [9.662, 10.174, 15.945], [5.676, 0.032, 21.885], [3.794, 8.381, 16.2], [2.912, 8.789, 23.642], [8.196, 7.031, 21.691], [10.325, 10.321, 18.796], [6.478, 7.1, 18.18], [0.103, 8.882, 16.999], [8.2, 3.532, 21.692], [7.542, 8.867, 19.944], [4.204, 3.532, 23.273], [6.788, 5.285, 22.176], [1.281, 2.065, 20.04], [7.01, 3.396, 19.424], [5.671, 7.033, 21.883], [0.105, 1.782, 23.693], [0.105, 8.783, 23.695], [1.778, 0.132, 19.081], [4.898, 6.538, 15.913], [3.288, 3.504, 19.482], [1.912, 8.812, 20.038], [9.352, 5.321, 18.833], [2.951, 0.033, 21.684], [5.352, 8.781, 23.698], [0.666, 5.188, 14.208], [9.456, 3.532, 23.273], [6.465, 4.238, 14.729], [1.538, 5.286, 22.171], [2.849, 1.73, 18.257], [8.458, 5.608, 16.061], [5.965, 8.91, 15.924], [1.541, 1.784, 22.17], [0.42, 7.035, 21.88], [2.565, 7.592, 15.068], [6.791, 1.782, 22.178], [6.93, 1.5, 20.136], [2.037, 9.585, 17.337], [10.246, 5.718, 16.902], [2.413, 6.918, 19.424], [5.676, 3.533, 21.886], [3.966, 5.484, 19.506], [1.54, 8.784, 22.168], [0.425, 0.034, 21.879], [0.103, 5.284, 23.695], [5.35, 5.283, 23.699], [1.495, 5.057, 20.033], [10.484, 3.638, 19.426], [9.454, 7.033, 23.272], [8.202, 0.026, 21.692], [0.919, 6.967, 18.045], [7.582, 9.13, 13.641], [5.073, 2.975, 19.44], [8.382, 0.241, 19.55], [2.949, 3.534, 21.689], [9.459, 0.03, 23.272], [8.162, 5.285, 23.646], [8.165, 1.784, 23.647], [5.875, 10.077, 14.16], [2.909, 5.288, 23.642], [7.541, 0.009, 17.699], [8.879, 7.938, 17.783], [6.79, 8.783, 22.176], [2.944, 7.042, 21.686], [0.424, 3.535, 21.88], [2.912, 1.785, 23.641], [4.201, 7.034, 23.271], [5.353, 1.782, 23.698], [8.035, 6.902, 19.467], [8.746, 2.651, 16.131], [8.162, 8.782, 23.649], [4.926, 5.656, 17.676], [6.495, 4.216, 17.642], [7.005, 1.016, 14.861], [10.476, 7.368, 15.638], [6.94, 5.297, 20.106], [8.936, 2.439, 19.11], [2.241, 2.823, 16.853], [0.691, 3.851, 17.526], [1.117, 6.96, 14.171], [6.765, 6.583, 14.402], [0.464, 4.504, 12.508], [3.175, 1.897, 13.509], [7.568, 3.986, 16.167], [7.134, 8.698, 17.383], [3.409, 4.171, 17.389], [9.962, 5.635, 11.48], [7.243, 2.94, 13.132], [3.73, 7.486, 18.011], [1.846, 1.591, 15.622], [8.353, 0.892, 16.123], [3.877, 10.28, 15.007]]}, "structure_after_r2SCAN": {"cell_angstrom": [10.5, 10.5, 29.0], "elements": "O Si Si Si O O O Si O O O Si Si O Si O Si Si Si O Si O O Si O O O Si Si O O O O O Si O O Si O O Si O O O O Si O O Si O O O O Si O Si O O O Si Si O O Si O O O O O O O O Hf O O Hf O O O O Hf O O Hf Hf O Hf O O O Hf O Hf O O O O O Hf O Hf O O O Hf O O Hf O O Hf Hf O O Hf O O O O Hf Hf O O O O Hf O Hf O O Hf O O O Hf O O O Hf O Hf O O Hf O O O O O Ga O Ga Nd Ga O Ga Ga O O Nd O O Ga O", "tags": "11100011111001000110111001011001110001011000001100101011000001110010000121212211121221122211111221212111221211112122221122111122221211222222112111111111111111111111", "positions_angstrom": [[4.037, 6.237, 11.676], [3.609, 4.675, 11.404], [6.684, 7.032, 9.246], [1.159, 3.825, 6.09], [6.919, 7.622, 6.106], [6.469, 1.469, 6.327], [10.134, 3.743, 9.791], [9.504, 2.54, 10.677], [9.908, 9.716, 12.451], [7.745, 10.128, 11.161], [3.964, 9.123, 11.168], [8.874, 3.632, 6.415], [10.361, 4.846, 8.591], [5.506, 1.153, 12.66], [3.841, 4.795, 5.894], [1.033, 4.197, 7.677], [7.846, 0.888, 7.004], [7.262, 0.728, 10.1], [4.192, 10.403, 10.18], [4.77, 3.497, 5.495], [8.422, 6.063, 11.379], [10.026, 1.098, 10.177], [1.266, 7.848, 12.385], [8.081, 8.376, 6.989], [1.217, 0.791, 8.327], [7.48, 5.263, 12.424], [1.856, 8.238, 7.507], [2.572, 0.739, 14.349], [0.52, 10.481, 9.538], [8.982, 2.022, 6.709], [10.392, 9.069, 8.959], [2.108, 4.392, 11.845], [5.866, 7.621, 10.494], [8.373, 7.638, 11.745], [2.26, 1.358, 7.224], [3.602, 4.779, 7.493], [3.718, 9.927, 8.717], [8.434, 9.148, 12.251], [2.317, 4.683, 5.301], [7.831, 2.215, 10.676], [4.168, 1.958, 12.197], [7.567, 8.204, 8.549], [1.594, 2.268, 6.075], [10.159, 4.002, 5.464], [4.715, 6.122, 5.572], [6.066, 3.047, 6.378], [4.629, 3.54, 12.122], [5.691, 0.476, 9.971], [0.318, 7.854, 7.983], [0.245, 6.421, 8.757], [1.422, 9.999, 10.798], [8.157, 9.908, 6.448], [1.67, 10.238, 13.48], [4.162, 3.597, 8.435], [9.761, 2.966, 12.237], [4.718, 7.743, 11.626], [7.372, 3.883, 5.854], [3.384, 2.216, 8.036], [7.768, 0.681, 8.59], [3.17, 9.232, 7.341], [5.41, 7.195, 6.582], [3.92, 4.206, 9.882], [7.732, 5.943, 9.873], [0.987, 9.421, 12.269], [5.585, 6.609, 8.097], [2.811, 0.039, 6.448], [3.535, 1.246, 10.873], [9.612, 7.793, 6.862], [8.996, 4.578, 7.738], [4.389, 8.449, 6.65], [5.712, 3.369, 7.95], [5.258, 8.127, 13.102], [4.159, 0.085, 22.969], [9.776, 10.307, 15.685], [5.631, 0.086, 21.584], [3.79, 8.432, 16.021], [2.866, 8.843, 23.341], [8.151, 7.084, 21.389], [10.338, 10.412, 18.526], [6.512, 7.111, 17.894], [0.094, 8.949, 16.748], [8.155, 3.585, 21.391], [7.478, 8.947, 19.577], [4.159, 3.586, 22.971], [6.743, 5.338, 21.875], [1.266, 2.13, 19.741], [7.009, 3.452, 19.18], [5.626, 7.087, 21.582], [0.06, 1.835, 23.392], [0.06, 8.837, 23.394], [1.782, 0.187, 18.826], [4.902, 6.602, 15.707], [3.27, 3.535, 19.208], [1.812, 8.828, 19.75], [9.345, 5.363, 18.489], [2.906, 0.087, 21.383], [5.307, 8.834, 23.397], [0.636, 5.225, 14.275], [9.411, 3.585, 22.972], [6.362, 4.293, 14.607], [1.493, 5.34, 21.87], [2.889, 1.762, 17.996], [8.46, 5.696, 15.773], [5.917, 9.036, 15.852], [1.496, 1.838, 21.868], [0.375, 7.089, 21.579], [2.564, 7.608, 14.904], [6.746, 1.836, 21.877], [6.902, 1.546, 19.85], [2.058, 9.607, 17.109], [10.333, 5.724, 16.394], [2.352, 6.955, 19.114], [5.631, 3.587, 21.584], [3.899, 5.517, 19.237], [1.495, 8.838, 21.867], [0.38, 0.087, 21.578], [0.058, 5.337, 23.394], [5.304, 5.337, 23.397], [1.434, 5.116, 19.74], [10.472, 3.726, 19.058], [9.409, 7.086, 22.971], [8.157, 0.08, 21.391], [0.942, 6.945, 17.649], [7.603, 9.115, 13.631], [5.066, 3.058, 19.17], [8.402, 0.345, 19.27], [2.904, 3.588, 21.387], [9.414, 0.084, 22.97], [8.117, 5.338, 23.345], [8.12, 1.838, 23.346], [5.887, 10.11, 14.066], [2.864, 5.342, 23.341], [7.607, 0.159, 17.42], [8.881, 8.077, 17.541], [6.744, 8.836, 21.874], [2.899, 7.096, 21.385], [0.378, 3.588, 21.579], [2.867, 1.839, 23.34], [4.156, 7.088, 22.97], [5.308, 1.836, 23.397], [8.06, 6.922, 19.157], [8.774, 2.784, 15.634], [8.117, 8.836, 23.347], [4.931, 5.703, 17.455], [6.52, 4.266, 17.413], [7.052, 1.055, 14.674], [10.408, 7.507, 15.307], [6.911, 5.368, 19.818], [8.912, 2.492, 18.795], [2.278, 2.851, 16.589], [0.718, 3.858, 17.202], [1.143, 7.026, 13.98], [6.731, 6.59, 14.26], [0.417, 4.484, 12.54], [3.102, 1.916, 13.377], [7.574, 4.077, 15.952], [7.113, 8.831, 17.287], [3.432, 4.208, 17.105], [9.953, 5.658, 11.537], [7.226, 2.932, 13.107], [3.761, 7.54, 17.815], [1.769, 1.577, 15.451], [8.461, 0.999, 15.869], [3.876, 10.334, 14.853]]}, "notes_on_the_results": {"known_limit": "Where our DFT code holds a lanthanide's 4f shell in the core, it uses pslibrary's PAW files with an added f projector. That projector was set by agreement with VASP, so a repeat in VASP isn't wholly independent. "}, "run_times": ["melt and quench of 2 cells with the learned potential PET-MAD, 64 runs (164 atoms): 2,640 to 5,559 s each on 4 vCPUs (AMD EPYC, Intel Xeon).", "r²SCAN relaxation in our DFT code, 128 runs (164 atoms): 117 to 1,167 s each on 16 vCPUs (AMD EPYC, Intel Xeon).", "HSE06 single point in our DFT code, 4 runs (164 atoms): 481 to 775 s each on 16 vCPUs (AMD EPYC, Intel Xeon)."]}